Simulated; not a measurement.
{"formula": "Cd2P3Cl", "space_group": "C2/c", "property": "effective masses", "method": {"name": "r²SCAN without spin–orbit coupling or phonons, as the bare bands' conductivity masses, averaged over each edge's carriers at 300 K", "program": "The DFT code and BoltzTraP2 26.3.1", "known_error": "In our tests against HSE06 with spin–orbit coupling, r²SCAN's mean masses were 8% off for the electrons of 12 semiconductors and 13% off for the holes of nine, which were mostly too light."}, "notes": ["A carrier's mass is the harmonic mean over directions.", "The distance to the next band is the least at one k-point, among the states within 0.1 eV of the edge.", "Coordinates of k are in the reciprocal axes of the conventional cell.", "The remaining notes are on the crystal's structure and ground state.", "The gap in r²SCAN is typically 20 to 30% too narrow, by our tests."], "values": {"electron_mass_mₑ": 0.39, "electron_masses_by_direction_mₑ": {"at 2° from [101]": 0.31, "at 5° from [10−1]": 0.38, "along b": 0.52}, "electron_density_of_states_mass_mₑ": 0.6, "effective_density_of_conduction_states_at_300_K_per_cm3": 1.2e+19, "conduction_bottom_at": "near k = (0, 0.56, 0)", "distance_to_the_next_conduction_band_eV": 1.07, "hole_mass_mₑ": 0.59, "hole_masses_by_direction_mₑ": {"at 4° from c": 0.41, "along b": 0.75, "at 4° from the normal to the bc plane": 0.78}, "hole_density_of_states_mass_mₑ": 0.9, "effective_density_of_valence_states_at_300_K_per_cm3": 2.2e+19, "valence_top_at": "near k = (0.73, 0, −0.23)", "distance_to_the_next_valence_band_eV": 0.47}, "structure": {"cell": {"a": 8.027, "b": 9.055, "c": 7.6, "beta": 100.58}, "sites": [["Cd", "8f", 0.2433, 0.1514, 0.2868], ["P", "4e", 0, 0.8038, 0.25], ["P", "8f", 0.1159, 0.0463, 0.9653], ["Cl", "4e", 0, 0.3636, 0.25]], "relaxed_in": "r²SCAN", "starting_structure": "a calculated one from the Materials Project"}, "ground_state": {"method": "r²SCAN", "program": "dft", "energy_above_hull_meV_per_atom": 2, "magnetic_order": "none"}, "run_times": {"this_property": ["r²SCAN single point with band energies, 2 runs (12 atoms, 36 k-points): 6 s (bands at 2 k-points) and 13 s (bands at 56 k-points) on 4 vCPUs (AMD EPYC).", "r²SCAN single point with band energies, 5 runs (12 atoms, 36 k-points): from 7 s (bands at 210 k-points) to 16 s (bands at 320 k-points) on 16 vCPUs (AMD EPYC), summing to 51 s.", "BoltzTraP2, band interpolation and Boltzmann transport (12 atoms, 3 bands, 752 irreducible k-points): 22 s on 4 vCPUs (AMD EPYC).", "Together these used 16 vCPU-minutes."]}}